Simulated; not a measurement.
{"formula": "TiTaNi3", "space_group": "C2/m", "property": "electric field gradients and quadrupole couplings", "method": {"name": "r²SCAN", "program": "our DFT code", "known_error": "In our tests on 74 crystals, none a known magnet or with a U, 83 quadrupole couplings lay typically 10% from the measured ones, but small ones can be far off, and in four salts with nearly degenerate d orbitals Fe's Mössbauer splittings were mostly 1.6 to 3 times too large."}, "notes": ["The gradients are for atoms at rest. Vzz is the tensor's principal value of largest size. A coupling is the size of eQVzz/h, for the isotope's tabulated quadrupole moment Q (Stone, IAEA, INDC(NDS)-0833, 2021). A site's number counts its element's sites in the structure's order.", "Spin–orbit coupling is left out, which can move the gradients at and beside Ta. In our tests it moved some heavy elements' by next to nothing, and Bi's in Bi₂Se₃ by over half.", "The gradients are those of the magnetic state, whose order, uneven filling of the orbitals or slight distortion can give a site a gradient or an asymmetry that the structure's symmetry forbids. Where it makes a site's atoms differ, the largest is given. An NQR line leaves out the hyperfine field of that order, which would split it."], "caution": "Some of these results are doubtful; see the notes after them.", "values": {"sites": {"Ti": {"Vzz_1e21_V_per_m2": 1.54, "asymmetry": 0.3, "Vzz_axis": "at 79° to its shortest bond (to Ni)", "isotope": "49Ti", "quadrupole_coupling_size_MHz": 9.17, "highest_NQR_line_MHz": 1.95}, "Ta": {"Vzz_1e21_V_per_m2": 7.87, "asymmetry": 0.7, "isotope": "181Ta", "quadrupole_coupling_size_MHz": 603, "highest_NQR_line_MHz": 123}, "Ni1": {"Vzz_1e21_V_per_m2": -1.44, "asymmetry": 0.46, "isotope": "61Ni", "quadrupole_coupling_size_MHz": 5.65, "highest_NQR_line_MHz": 2.92}, "Ni2": {"Vzz_1e21_V_per_m2": 1.2, "asymmetry": 0.92, "isotope": "61Ni", "quadrupole_coupling_size_MHz": 4.71, "highest_NQR_line_MHz": 2.66}, "Ni3": {"Vzz_1e21_V_per_m2": -1.15, "asymmetry": 0.75, "isotope": "61Ni", "quadrupole_coupling_size_MHz": 4.5, "highest_NQR_line_MHz": 2.45}}}, "structure": {"cell": {"a": 13.46, "b": 4.4, "c": 4.439, "beta": 91.14}, "sites": [["Ti", "4i", 0.137, 0, 0.2488], ["Ta", "4i", 0.3567, 0, 0.2361], ["Ni", "4i", 0.0517, 0, 0.7461], ["Ni", "4i", 0.2513, 0, 0.7096], ["Ni", "4i", 0.4507, 0, 0.7431]], "relaxed_in": "r²SCAN", "starting_structure": "a calculated one from the Alexandria database"}, "ground_state": {"method": "r²SCAN", "program": "our DFT code", "energy_above_hull_meV_per_atom": 77, "magnetic_order": "antiferromagnetic"}, "notes_on_the_results": {"notes": ["The gradient at Ni1, Ni2 and Ni3 is less sure than the known error says. In our repeats of gradients over 0.3 × 10²¹ V/m² that passed our other checks, our DFT code's and VASP's sizes differed by over a quarter at 17 of 48 sites of Ni and 12 of 44 of Ir, against 4% of all others.", "At Ta, Ni1, Ni2 and Ni3, a coarser mesh of k-points may change the gradient by up to a quarter, or by 0.04 × 10²¹ V/m² where it is small.", "Where the asymmetry is near 1, Vzz's sign and axis say little.", "The remaining notes are on the crystal's structure and ground state.", "Only some starts reach its moments, and DFT often gives such a metal moments that the real one lacks, so this one's may not be real."]}, "run_times": {"this_property": ["Our DFT code, r²SCAN single point with electric field gradients, 2 runs (10 atoms, spin-polarised): 4.3 min (1,500 k-points) and 9.8 min (3,234 k-points) on 16 vCPUs (AMD EPYC)."]}}